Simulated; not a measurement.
{"formula": "NdBO3", "space_group": "Pnma", "property": "surface energy and band edges", "of": {"face": "(1 0 0)", "termination": "BO3, with Nd at 0.88 Å beneath it as cut"}, "method": {"name": "r²SCAN on a slab, with HSE06 for the band edges that are marked so", "program": "our DFT code", "known_error": "In our tests on ten faces, ionisation energies were on average 0.4 eV off in HSE06 and 0.8 in r²SCAN, and up to 1.1 and 1.7 too low (MgO), and seven faces' affinities 0.3 and 0.4 eV off on average, and up to 0.9 and 1.2; the surface energy is untested."}, "notes": ["The band edges are the crystal's own, and leave out the face's states in the gap.", "The cut breaks 14.7 Nd–O (2.40 to 2.44 Å) bonds per nm², for the two new faces together.", "The band edges leave out the 4f levels of Nd, which may really lie in the gap and set the ionisation energy or the affinity.", "The slab is bare and stoichiometric. A learned potential (PET-OMat) chose its cut and starting positions, from which r²SCAN relaxed it, with its middle held. A reconstruction may have been missed.", "The remaining notes are on the crystal's structure and ground state.", "Nd is calculated as trivalent, with its 4f electrons held in the core, so their moment and levels are left out. Its PAW file is pslibrary's, regenerated with an added f projector that was set by agreement with VASP.", "The gap in r²SCAN is usually too narrow, but the 4f levels that are left out, above all Pr's and Tb's, can really lie inside a wide gap, and make the real one narrower still."], "structure": {"cell": {"a": 5.744, "b": 5.048, "c": 8.1}, "sites": [["Nd", "4c", 0.2422, 0.25, 0.0848], ["B", "4c", 0.0832, 0.25, 0.7377], ["O", "4c", 0.099, 0.25, 0.5696], ["O", "8d", 0.0876, 0.0157, 0.8235]], "relaxed_in": "r²SCAN", "starting_structure": "a measured one from the Crystallography Open Database", "slab": {"atoms": 60, "thickness_A": 17.2, "surface_cell": {"a": 5.05, "b": 8.1, "gamma": 90.0}}}, "values": {"surface_energy_J_per_m2": 1.15, "ionisation_energy_eV": 6.36, "electron_affinity_eV": 1.12, "ionisation_energy_hse06_eV": 7.14, "electron_affinity_hse06_eV": 0.75, "gap_at_face_eV": 4.44, "filled_surface_states_above_valence_top_eV": 0.4, "empty_surface_states_below_conduction_bottom_eV": 0.4, "tensile_surface_stress_averaged_over_directions_N_per_m": 0.9, "outer_atoms_move_out_from_slab_middle_A": {"O": {"least": -0.17, "greatest": 0.0}, "B": -0.07}}, "ground_state": {"method": "r²SCAN", "program": "our DFT code", "energy_above_hull_meV_per_atom": 0, "magnetic_order_without_4f_moments": "none"}, "run_times": {"this_property": ["The learned potential PET-OMat, first guess at the structure, which DFT may not use (20 atoms): 7 s on 4 vCPUs (Intel Xeon).", "The learned potential PET-OMat, screening and relaxations of candidate slabs, 3 runs (at most 128 atoms): from 1.8 min (1 face) to 11 min (14 faces) on 16 vCPUs, summing to 15 min.", "Our DFT code, r²SCAN relaxation in a fixed cell, 6 runs (cell with vacuum): from 12 s (60 atoms, 12 k-points, 5 steps) to 32 s (100 atoms, 8 k-points, 6 steps) on 16 vCPUs, summing to 2.4 min.", "Our DFT code, r²SCAN single point, 7 runs (cell with vacuum): from 13 s (40 atoms, 12 k-points) to 38 s (100 atoms, 12 k-points) on 16 vCPUs, summing to 2.5 min.", "Our DFT code, r²SCAN single point, 5 runs: from 15 s (20 atoms, 48 k-points) to 22 s (40 atoms, 6 k-points, cell with vacuum) on 4 vCPUs (Intel Xeon), summing to 92 s.", "Our DFT code, r²SCAN single point with band energies, 3 runs (cell with vacuum): from 18 s (60 atoms, 12 k-points, bands at 22 k-points) to 82 s (100 atoms, 12 k-points, bands at 18 k-points) on 16 vCPUs, summing to 2.1 min.", "Our DFT code, r²SCAN single point with band energies, 2 runs (20 atoms, bands at 1 k-point): 8 s (24 k-points) and 13 s (32 k-points) on 4 vCPUs (Intel Xeon).", "Our DFT code, HSE06 single point with band energies (20 atoms, 24 k-points, bands at 1 k-point): 37 s on 16 vCPUs (Intel Xeon).", "Our DFT code, HSE06 single point, 3 runs (cell with vacuum): from 4.0 min (40 atoms, 9 k-points) to 15 min (60 atoms, 6 k-points) on 16 vCPUs, summing to 23 min.", "Together these used 12 vCPU-hours.", "These runs were for 3 cuts of its faces together."]}}